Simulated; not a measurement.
{"material": "amorphous Mg₀.₆Hf₀.₄O₁.₄ on Si₃Ge", "family": "amorphous insulators on silicon, germanium and other cubic channels", "design": {"channel": "Si3Ge", "host": "Mg", "guest": "Hf", "share": 0.4, "nitrogen": 0}, "what": "one cell of amorphous Mg₀.₆Hf₀.₄O₁.₄", "formula": "Hf19Mg28O66", "method": "Quenched from the melt with the learned potential PET-MAD, which also gave the vibrations, and relaxed with its cell in r²SCAN (our DFT code). The gap with vibrations is from one snapshot, so its difference from the gap at rest is noisy. A gap is at Γ. It passes over one filled level for every 20 anions, and up to as many empty ones that are spread over fewer than ten atoms. The optical permittivity is from r²SCAN in VASP.", "check_against_measurements": {"summary": "This method failed its check, against internal photoemission from one group on 12 channels and photoemission from seven groups on silicon. Between channels, a change in the insulator's conduction edge over the channel's valence edge was 0.68 eV off (root mean square), where 0.5 was allowed and predicting no change gives 0.70. A change of insulator was 0.69 eV off for electrons, against 0.64, and 0.87 for holes, against 0.92. Without silica, both were about twice as far off as predicting no change. Against internal photoemission, the conduction edges of insulators other than silica lay 0.5 eV too low on silicon, on average, and 0.5 eV too high on germanium. Barriers for holes were 0.7 eV too high on average, and Al₂O₃'s and HfO₂'s on silicon 0.9 to 2.3 eV too high. Nine of the alloy channels weren't compared, SiGe among them. The channel's gap, which the barrier for electrons subtracts, is unchecked, as are the density, the permittivity and the bonds.", "properties": {}}, "caveats": ["By our own rule, a cell is partly crystallised if its cations' strongest Bragg peak is over half a perfect crystal's. Glassy ones have 0.15 to 0.4 of it, and some lie between.", "The hybrid's gaps of these glasses can miss those of real films by about 2 eV either way. Silica's is 9.9 eV against a measured 8.9 (Afanas'ev and Stesmans, 2000)."], "quench_ps": 15.0, "partly_crystallised": false, "density_g_cm3": 6.234, "optical_permittivity_zz": 3.496, "gap_ev": {"r2scan": 4.344, "hse06": 5.348, "dielectric_dependent_pbe0": 6.428, "dielectric_dependent_pbe0_with_vibrations": 6.179}, "cations": {"Hf": {"anions_around": 6.316, "median_bond_angstrom": 2.102}, "Mg": {"anions_around": 4.786, "median_bond_angstrom": 2.032}}, "largest_force_left_ev_angstrom": 0.054, "structure_from_learned_potential": {"lattice_angstrom": [[11.079, 0.0, 0.0], [0.0, 11.079, 0.0], [0.0, 0.0, 11.079]], "sites_fractional": [["Hf", 0.7586, 0.0193, 0.3709], ["O", 0.5037, 0.9822, 0.5515], ["O", 0.661, 0.3623, 0.8223], ["O", 0.5995, 0.1108, 0.3987], ["O", 0.623, 0.1329, 0.6724], ["Hf", 0.1882, 0.621, 0.5822], ["Hf", 0.8062, 0.3444, 0.9131], ["O", 0.7646, 0.6286, 0.4671], ["O", 0.9219, 0.2862, 0.5231], ["O", 0.4194, 0.054, 0.8295], ["O", 0.376, 0.8262, 0.9039], ["Mg", 0.1347, 0.7499, 0.1035], ["Mg", 0.16, 0.3245, 0.1438], ["O", 0.3098, 0.743, 0.6729], ["O", 0.3213, 0.4822, 0.5502], ["O", 0.5597, 0.5472, 0.0431], ["Mg", 0.5896, 0.8415, 0.1749], ["Mg", 0.7171, 0.1362, 0.146], ["O", 0.8713, 0.6919, 0.9074], ["Hf", 0.9907, 0.4063, 0.6536], ["O", 0.0502, 0.1284, 0.931], ["O", 0.151, 0.8902, 0.9771], ["Hf", 0.5351, 0.9327, 0.9071], ["Mg", 0.0935, 0.2898, 0.8732], ["Mg", 0.4652, 0.6788, 0.7362], ["Mg", 0.4292, 0.6753, 0.0042], ["O", 0.261, 0.0885, 0.0577], ["O", 0.4788, 0.9835, 0.0845], ["O", 0.0674, 0.0321, 0.5011], ["O", 0.8139, 0.4875, 0.0313], ["O", 0.555, 0.6147, 0.5831], ["Mg", 0.3109, 0.9058, 0.0709], ["Mg", 0.3556, 0.6795, 0.2838], ["O", 0.8555, 0.2088, 0.7693], ["O", 0.1648, 0.4745, 0.7143], ["O", 0.7079, 0.9753, 0.8465], ["Hf", 0.2947, 0.4137, 0.3699], ["Hf", 0.2682, 0.3149, 0.646], ["Mg", 0.1162, 0.8847, 0.6012], ["Mg", 0.9262, 0.797, 0.7789], ["O", 0.7426, 0.7031, 0.1623], ["O", 0.2764, 0.9143, 0.5048], ["O", 0.9567, 0.4175, 0.8379], ["Mg", 0.5031, 0.4423, 0.5475], ["Hf", 0.0426, 0.5778, 0.3395], ["O", 0.0504, 0.7555, 0.4729], ["O", 0.3857, 0.5742, 0.8599], ["Hf", 0.4007, 0.1402, 0.1708], ["Hf", 0.9614, 0.1233, 0.6179], ["Mg", 0.9576, 0.2794, 0.3287], ["Mg", 0.8609, 0.8392, 0.1748], ["O", 0.8163, 0.4694, 0.6484], ["Hf", 0.6712, 0.9545, 0.6415], ["O", 0.3341, 0.1321, 0.6028], ["O", 0.4922, 0.7879, 0.3202], ["Mg", 0.2304, 0.1035, 0.456], ["Mg", 0.6405, 0.2766, 0.3426], ["Hf", 0.7225, 0.6214, 0.6583], ["O", 0.8106, 0.0493, 0.5508], ["Mg", 0.23, 0.0814, 0.8722], ["O", 0.3481, 0.068, 0.3204], ["O", 0.5339, 0.8523, 0.7316], ["O", 0.266, 0.258, 0.826], ["O", 0.6515, 0.4307, 0.257], ["O", 0.2256, 0.6141, 0.3944], ["O", 0.3141, 0.7366, 0.1264], ["O", 0.7946, 0.1908, 0.003], ["O", 0.6307, 0.6156, 0.8161], ["O", 0.5643, 0.223, 0.18], ["O", 0.9, 0.4581, 0.3221], ["O", 0.7967, 0.7861, 0.661], ["O", 0.137, 0.9104, 0.2088], ["O", 0.6552, 0.34, 0.5152], ["O", 0.4668, 0.3312, 0.9835], ["O", 0.4107, 0.5167, 0.2649], ["Mg", 0.2326, 0.4971, 0.8921], ["O", 0.3301, 0.3073, 0.2012], ["Mg", 0.0693, 0.8982, 0.3666], ["Mg", 0.4251, 0.9313, 0.3996], ["Mg", 0.7182, 0.2838, 0.6701], ["O", 0.9493, 0.977, 0.7455], ["O", 0.2029, 0.9533, 0.7469], ["Mg", 0.5274, 0.4657, 0.881], ["Mg", 0.6092, 0.7133, 0.4304], ["O", 0.5857, 0.7842, 0.0037], ["O", 0.0843, 0.2488, 0.6894], ["O", 0.1314, 0.4327, 0.2797], ["O", 0.0364, 0.5264, 0.5259], ["O", 0.1236, 0.4091, 0.9999], ["O", 0.0583, 0.1882, 0.2053], ["O", 0.7102, 0.9654, 0.2013], ["Hf", 0.3672, 0.9409, 0.666], ["Hf", 0.0789, 0.0439, 0.1006], ["O", 0.2026, 0.284, 0.4727], ["O", 0.4541, 0.323, 0.6779], ["Mg", 0.793, 0.4465, 0.4639], ["O", 0.0806, 0.7376, 0.7099], ["Hf", 0.5045, 0.4071, 0.1511], ["O", 0.8962, 0.896, 0.3402], ["Hf", 0.874, 0.0581, 0.8941], ["Hf", 0.2058, 0.7822, 0.8428], ["Mg", 0.9901, 0.5496, 0.9681], ["Hf", 0.7141, 0.6515, 0.986], ["O", 0.9153, 0.9646, 0.0494], ["O", 0.1402, 0.6479, 0.9449], ["O", 0.6895, 0.8691, 0.4719], ["O", 0.8049, 0.1845, 0.2983], ["Hf", 0.506, 0.1774, 0.5408], ["Mg", 0.7847, 0.5299, 0.2089], ["O", 0.446, 0.3153, 0.4243], ["Mg", 0.4451, 0.233, 0.8381], ["Mg", 0.861, 0.7825, 0.4794], ["O", 0.0019, 0.6758, 0.1941]]}, "structure_after_r2scan": {"lattice_angstrom": [[11.4, -0.028, 0.201], [-0.028, 10.861, -0.194], [0.201, -0.194, 11.039]], "sites_fractional": [["Hf", 0.7522, 0.0274, 0.3698], ["O", 0.5046, 0.9814, 0.5556], ["O", 0.6711, 0.3671, 0.8261], ["O", 0.5941, 0.1097, 0.3994], ["O", 0.6215, 0.1355, 0.675], ["Hf", 0.1985, 0.6127, 0.587], ["Hf", 0.8101, 0.3471, 0.9129], ["O", 0.7562, 0.6238, 0.4606], ["O", 0.9231, 0.2863, 0.5232], ["O", 0.4171, 0.0506, 0.8309], ["O", 0.3767, 0.8206, 0.9025], ["Mg", 0.1381, 0.7472, 0.1047], ["Mg", 0.1646, 0.3194, 0.1463], ["O", 0.3172, 0.736, 0.6771], ["O", 0.3263, 0.48, 0.5535], ["O", 0.5595, 0.5481, 0.043], ["Mg", 0.5881, 0.8429, 0.1739], ["Mg", 0.7143, 0.1453, 0.1463], ["O", 0.8627, 0.7024, 0.9021], ["Hf", 0.9932, 0.4093, 0.6557], ["O", 0.0492, 0.1257, 0.9282], ["O", 0.1577, 0.8935, 0.9774], ["Hf", 0.5362, 0.9328, 0.9052], ["Mg", 0.0893, 0.2899, 0.8729], ["Mg", 0.4669, 0.675, 0.7419], ["Mg", 0.4303, 0.6748, 0.0048], ["O", 0.2577, 0.0949, 0.0623], ["O", 0.4741, 0.9848, 0.0815], ["O", 0.0713, 0.0278, 0.4985], ["O", 0.8141, 0.4922, 0.035], ["O", 0.5539, 0.6166, 0.5834], ["Mg", 0.3107, 0.9074, 0.0696], ["Mg", 0.354, 0.685, 0.2876], ["O", 0.8578, 0.207, 0.7672], ["O", 0.1667, 0.4735, 0.7178], ["O", 0.7071, 0.9801, 0.8462], ["Hf", 0.2971, 0.4117, 0.371], ["Hf", 0.2681, 0.3132, 0.6471], ["Mg", 0.121, 0.8888, 0.6004], ["Mg", 0.9281, 0.7901, 0.7656], ["O", 0.7393, 0.7095, 0.1611], ["O", 0.2832, 0.9071, 0.5079], ["O", 0.9608, 0.4197, 0.8429], ["Mg", 0.5025, 0.4442, 0.5497], ["Hf", 0.0458, 0.5791, 0.3421], ["O", 0.0254, 0.7509, 0.449], ["O", 0.3881, 0.5648, 0.8634], ["Hf", 0.4006, 0.1419, 0.1702], ["Hf", 0.96, 0.1221, 0.6151], ["Mg", 0.9532, 0.281, 0.3263], ["Mg", 0.8431, 0.8554, 0.1633], ["O", 0.8248, 0.4786, 0.6489], ["Hf", 0.6695, 0.9552, 0.6403], ["O", 0.3359, 0.1303, 0.6045], ["O", 0.4944, 0.7877, 0.3187], ["Mg", 0.2355, 0.0943, 0.4577], ["Mg", 0.6276, 0.2832, 0.3468], ["Hf", 0.7183, 0.6235, 0.6535], ["O", 0.8099, 0.0527, 0.5484], ["Mg", 0.229, 0.0819, 0.8758], ["O", 0.3496, 0.0625, 0.3169], ["O", 0.5373, 0.8499, 0.7305], ["O", 0.2605, 0.2612, 0.8283], ["O", 0.652, 0.4359, 0.2562], ["O", 0.2276, 0.6175, 0.4009], ["O", 0.3125, 0.7375, 0.1298], ["O", 0.7999, 0.1941, 0.0044], ["O", 0.6291, 0.6152, 0.8143], ["O", 0.5613, 0.2243, 0.1819], ["O", 0.9031, 0.4614, 0.3248], ["O", 0.7954, 0.7882, 0.655], ["O", 0.1247, 0.9088, 0.2061], ["O", 0.6552, 0.3436, 0.5223], ["O", 0.4682, 0.3257, 0.9866], ["O", 0.416, 0.5207, 0.2743], ["Mg", 0.2347, 0.4905, 0.8956], ["O", 0.3314, 0.3113, 0.2032], ["Mg", 0.0491, 0.9026, 0.3608], ["Mg", 0.4321, 0.9357, 0.4002], ["Mg", 0.7222, 0.282, 0.6708], ["O", 0.9528, 0.9741, 0.7374], ["O", 0.2068, 0.9521, 0.7478], ["Mg", 0.5296, 0.4605, 0.8805], ["Mg", 0.6044, 0.7085, 0.4265], ["O", 0.5855, 0.7858, 0.0012], ["O", 0.0836, 0.2473, 0.6854], ["O", 0.1378, 0.427, 0.2902], ["O", 0.0486, 0.5237, 0.5296], ["O", 0.1238, 0.4063, 0.0069], ["O", 0.0531, 0.1882, 0.2051], ["O", 0.7042, 0.9725, 0.197], ["Hf", 0.3699, 0.934, 0.6683], ["Hf", 0.0756, 0.0415, 0.0959], ["O", 0.2134, 0.2779, 0.474], ["O", 0.451, 0.3263, 0.6839], ["Mg", 0.7968, 0.4405, 0.4667], ["O", 0.0886, 0.7384, 0.7016], ["Hf", 0.5092, 0.4116, 0.1539], ["O", 0.8848, 0.9034, 0.3289], ["Hf", 0.8744, 0.0557, 0.8919], ["Hf", 0.2083, 0.7801, 0.8411], ["Mg", 0.9997, 0.5461, 0.9969], ["Hf", 0.7149, 0.6509, 0.9834], ["O", 0.9157, 0.9643, 0.0427], ["O", 0.1411, 0.6464, 0.9411], ["O", 0.6864, 0.869, 0.4682], ["O", 0.7971, 0.1943, 0.301], ["Hf", 0.5055, 0.1784, 0.5488], ["Mg", 0.7874, 0.537, 0.2162], ["O", 0.4526, 0.3141, 0.4255], ["Mg", 0.4332, 0.2316, 0.8407], ["Mg", 0.8489, 0.7831, 0.4667], ["O", 0.0144, 0.6438, 0.177]]}, "run_times": ["r²SCAN and HSE06 on the channel's crystal in our DFT code (8 atoms): 120 s on 16 vCPUs (Intel Xeon).", "melt, quench and vibrations of the glass with PET-MAD, 6 runs (113 atoms): 3,678 to 3,972 s each on 4 vCPUs (AMD EPYC).", "r²SCAN relaxation of the glass in our DFT code, 6 runs (113 atoms): 161 to 482 s each on 16 vCPUs (AMD EPYC, Intel Xeon).", "levels of the glass in our DFT code, once with HSE06 and twice with dielectric-dependent PBE0, 6 runs (113 atoms): 420 to 601 s each on 16 vCPUs (AMD EPYC).", "melt and quench of the insulator on the channel with PET-MAD, 10 runs (236 atoms): 1,107 to 2,541 s each on 16 vCPUs (AMD EPYC).", "r²SCAN relaxation of the stack in our DFT code, 10 runs (236 atoms): 178 to 485 s each on 16 vCPUs (AMD EPYC, Intel Xeon)."]}